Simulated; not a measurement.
{"formula": "Ag4BrClF2", "space_group": "Pmmn", "property": "orbital make-up of the electronic states", "method": {"name": "r²SCAN, with Löwdin's projections of the states", "program": "our DFT code", "known_error": "In our tests on 61 crystals, our DFT code and VASP agreed within 0.05 eV on a centre and 1 point on a share nine times in ten, but another choice of orbitals often changes a share by 10 to 60% of itself, and typically moves a centre by 0.1 eV, or by 0.3 for an early metal's d and 0.7 for a metal's p."}, "notes": ["Our DFT code projects the states on free atoms' orbitals, made orthogonal by Löwdin's method, and our own script averages over energy, so counts and shares are approximate.", "A shell's centre is the mean energy of the middle 80% of its filled states, over all its element's atoms, and its marks are the means around their 10% and 90% points. Its count includes its share of the bonds, so a formally empty shell has one too.", "What a shell has below the lowest energy that is counted, as in the 2s bands of N, O and F, is left out, so its count can be short.", "Energies are from the valence-band top, and states are counted down to −12 eV. A shell may have gaps between its marks, so its centre is a mean and needn't be a level. Weight in a distant band can pull a mark far out, and the centre too.", "The shares of the highest filled and the lowest empty state are means over any states that are degenerate with them. Those within 0.3 eV can differ, since a flatter band nearby can outweigh that state.", "These states are calculated without spin–orbit coupling, which would split Br 4p.", "The remaining notes are on the crystal's structure and ground state.", "r²SCAN puts Cu's and Ag's filled d levels too high, so such a compound's gap is typically 1 to 2 eV too narrow, and can close."], "caution": "Some of these results are doubtful; see the notes after them.", "structure": {"origin_choice": 2, "cell": {"a": 5.38, "b": 8.185, "c": 7.498}, "sites": [["Ag", "2a", 0.25, 0.25, 0.1269], ["Ag", "2b", 0.25, 0.75, 0.2617], ["Ag", "4e", 0.25, 0.5711, 0.6099], ["Br", "2a", 0.25, 0.25, 0.7593], ["Cl", "2b", 0.25, 0.75, 0.8814], ["F", "4e", 0.25, 0.0351, 0.3368]], "relaxed_in": "r²SCAN", "starting_structure": "a calculated one from the Alexandria database"}, "values": {"filled_shells": {"Ag 4d": {"electrons_per_atom": 9.9, "centre_eV": -2.35, "lower_mark_eV": -4.3, "upper_mark_eV": -1.1}, "Br 4p": {"electrons_per_atom": 5.5, "centre_eV": -3.1, "lower_mark_eV": -4.8, "upper_mark_eV": -0.7}, "Cl 3p": {"electrons_per_atom": 5.5, "centre_eV": -3.89, "lower_mark_eV": -5.4, "upper_mark_eV": -0.9}, "F 2p": {"electrons_per_atom": 5.7, "centre_eV": -3.87, "lower_mark_eV": -5.2, "upper_mark_eV": -1.3}}, "shares_within_0.3_eV_of_the_valence_band_top_percent": {"Ag 4d": 54, "Br 4p": 18, "Cl 3p": 16, "F 2p": 9, "the rest": 2}, "shares_within_0.3_eV_of_the_conduction_band_bottom_percent": {"Ag 4d": 12, "Cl 3p": 5, "F 2p": 4, "Br 4p": 2, "the rest": 77}, "shares_of_the_highest_filled_state_percent": {"Ag 4d": 55, "Cl 3p": 22, "Br 4p": 15, "F 2p": 7, "the rest": 1}, "shares_of_the_lowest_empty_state_percent": {"Ag 4d": 13, "Cl 3p": 5, "F 2p": 3, "the rest": 79}}, "ground_state": {"method": "r²SCAN", "program": "our DFT code", "energy_above_hull_meV_per_atom": 40, "magnetic_order": "none"}, "notes_on_the_results": {"notes": ["The rest of the states lies in shells that aren't named, such as most elements' outer s, or in no orbital, as between the atoms. At the conduction-band bottom it is so large that the named shells are a poor description. Most metals' empty p shells aren't projected on, so their neighbours' counts and shares take in part of that weight."]}, "run_times": {"this_property": ["Our DFT code, r²SCAN single point with density of states (16 atoms, 96 k-points, 616-point k-mesh for the density of states): 72 s on 16 vCPUs (Intel Xeon)."]}}